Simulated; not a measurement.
{"formula": "KCaCoH6", "space_group": "F-43m", "property": "refractive index and optical absorption", "method": {"name": "r²SCAN by independent particles, moved to HSE06's gap, without excitons, local fields, phonons or spin–orbit coupling", "program": "dft"}, "notes": ["The onsets share the error of HSE06's gap. In our tests on eight compounds of Cr, Fe, Co or Ni without moments, HSE06's gap was always wider than the measured one, by 0.5 to 2.3 eV, about as much as it lay above plain r²SCAN's.", "The remaining notes are on the crystal's structure and ground state.", "The gap in r²SCAN is typically 20 to 30% too narrow, by our tests."], "caution": "Some of these results are doubtful; see the notes after them.", "values": {"refractive_index_at_long_wavelengths": 1.81, "electronic_permittivity": 3.27, "refractive_index_at_589_nm": 1.84, "abbe_number": 34, "onset_of_direct_absorption_at_1_per_μm_eV": 4.65, "onset_above_band_gap_eV": 0.28, "onset_of_direct_absorption_at_10_per_μm_eV": 5.97, "direct_absorption_at_589_nm_per_μm": 0, "efficiency_of_an_ideal_solar_cell_0.5_μm_thick_by_direct_absorption_percent": 0.0}, "structure": {"cell": {"a": 7.309}, "sites": [["K", "4a", 0, 0, 0], ["Ca", "4b", 0.5, 0.5, 0.5], ["Co", "4c", 0.25, 0.25, 0.25], ["H", "24g", 0.039, 0.25, 0.25]], "relaxed_in": "r²SCAN", "starting_structure": "a calculated one, made by putting other elements into a structure from the Materials Project or the Crystallography Open Database and relaxing it with the learned potential PET-OMat"}, "ground_state": {"method": "r²SCAN", "program": "dft", "energy_above_hull_meV_per_atom": 0, "magnetic_order": "none"}, "notes_on_the_results": {"notes": ["The shift to HSE06's gap, of 1.96 eV, is probably set by d or f levels. It would then be false for the other transitions, and this spectrum far from the real one.", "Every transition is moved up by 1.96 eV, which makes the least direct gap 4.38 eV, as in HSE06. That is also its band gap, to within 0.02 eV.", "The transition across r²SCAN's least direct gap, at X, is weak: its Kane energy 2|p|²/m is 0.03 eV, as a mean over polarisations. That is summed over the 2 transitions within about 0.03 eV of the lowest. The first transition at that point whose mean Kane energy is 1 eV or more lies 1.56 eV higher.", "Up to 11 eV, the mean ε₂, smoothed by 0.1 eV, has peaks of 8.1 at 7.2 eV and 3.8 at 8.6 eV.", "If this gap lies between the filled and the empty d levels of Co, HSE06 may overstate it, since in pyrite it sets such levels over 1 eV farther apart than GW does (Zhang and Jiang, 2021, Front. Chem. 9, 747972). The onsets would then be too high, and the index too low."], "on_the_method": {"known_error": "In our test on pyrite, in which so large a shift was set by d levels, this method put the edge of absorption over 1 eV too high."}}, "run_times": {"this_property": ["HSE06 single point with band energies (9 atoms, 5×5×5 k-mesh, bands at 3 k-points): 7 s on 16 vCPUs (AMD EPYC).", "r²SCAN single point with independent-particle optics (9 atoms, 6×6×6 k-mesh, 55 bands, k·p interpolation between the k-points): 28 s on 4 vCPUs (AMD EPYC).", "r²SCAN single point with independent-particle optics (9 atoms, 6×6×6 k-mesh, 1 k-point for the optics, 23 empty bands): 6 s on 4 vCPUs (AMD EPYC).", "Together these used 4.1 vCPU-minutes."]}}